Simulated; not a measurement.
{"formula": "Be4B", "space_group": "P4/nmm", "property": "the elastic constants, and the bulk, shear and Young's moduli, in a hybrid", "method": {"name": "small strains in a hybrid, starting from the crystal as relaxed in HSEsol", "program": "dft", "run_in": "HSEsol", "as_run": ["The DFT code strained the relaxed crystal in HSEsol. Its stresses are corrected for a coarse k-mesh by runs of r²SCAN. r²SCAN has next to no gap there, so a second coarse mesh checks that correction."], "in_general": "The crystal is strained slightly along each independent direction, in the hybrid that relaxed it and its own magnetic order. Each cell's atoms are relaxed on a coarse k-mesh, and r²SCAN's change of stress on a fine one corrects for that, except in a magnetic or correlated insulator, or where a strain nearly closes r²SCAN's gap. The moduli are Hill's means at 0 K. The DFT code relaxes the crystal and each strained cell's atoms, and gives the stresses. Our own scripts combine them and fit the constants.", "caveats": ["Those differ slightly, which adds to the error of any difference between the runs, and can by itself fail a check."]}, "structure": {"origin_choice": 2, "cell": {"a": 3.331, "c": 6.986}, "sites": [["Be", "2a", 0.75, 0.25, 0], ["Be", "2c", 0.25, 0.25, 0.4788], ["Be", "4f", 0.75, 0.25, 0.3035], ["B", "2c", 0.25, 0.25, 0.1696]], "relaxed_in": "HSEsol", "starting_structure": "a measured one from the Crystallography Open Database"}, "values": {"bulk_modulus_in_GPa": 143, "shear_modulus_in_GPa": 163, "Young's_modulus_in_GPa": 355}, "notes_on_the_results": {"notes": ["The DFT code strained the relaxed crystal in HSEsol. Its stresses are corrected for a coarse k-mesh by runs of r²SCAN. r²SCAN has next to no gap there, so a second coarse mesh checks that correction.", "Elastic constants in GPa (atoms relaxed under strains of about 2%, x along a and y in the plane of a and b): C₁₁ = 393, C₁₂ = −13.7, C₁₃ = 50.3, C₃₃ = 328, C₄₄ = 184, C₆₆ = 121.", "A polycrystal, by Hill's mean: bulk modulus 143 GPa, shear modulus 163 GPa, Young's modulus 355 GPa, Poisson's ratio 0.09.", "With 216 k-points on the coarse mesh in place of 144, the bulk and shear moduli are 143 and 165 GPa, and single strains' stiffnesses move by up to 2%.", "Held at HSEsol's lattice and not its own, and with its atoms relaxed, r²SCAN gives a bulk modulus of 146 GPa and a shear modulus of 164 GPa."], "on_the_method": {"caveats": ["With 216 k-points on the coarse mesh in place of 144, the bulk and shear moduli are 143 and 165 GPa, and single strains' stiffnesses move by up to 2%."]}}, "run_times": {"this_calculation": ["r²SCAN relaxation in a fixed cell for the elastic constants, 5 runs (10 atoms, 2,601 k-points): from 5 s (4 steps) to 24 s (5 steps) on 16 vCPUs (AMD EPYC), summing to 75 s.", "HSEsol relaxation in a fixed cell for the elastic constants, 4 runs (10 atoms, 144 k-points): from 30 s (4 steps) to 53 s (5 steps) on 16 vCPUs (AMD EPYC), summing to 3.0 min.", "r²SCAN single point for the elastic constants, 8 runs (10 atoms): from 7 s (144 k-points) to 9 s (216 k-points) on 4 vCPUs (Intel Xeon), summing to 63 s.", "r²SCAN single point for the elastic constants, 4 runs (10 atoms, 2,601 k-points): 3 to 16 s each on 16 vCPUs, summing to 41 s.", "HSEsol single point for the elastic constants, 4 runs (10 atoms, 216 k-points): 11 s to 1.8 min each on 16 vCPUs, summing to 2.4 min.", "Together these used 2.0 vCPU-hours."]}}